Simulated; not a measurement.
{"formula": "Sr2AgZn3Sn4", "space_group": "P-4m2", "property": "orbital make-up of the electronic states", "method": {"name": "r²SCAN, with Löwdin's projections of the states", "program": "our DFT code", "known_error": "In our tests on 61 crystals, our DFT code and VASP agreed within 0.05 eV on a centre and 1 point on a share nine times in ten, but another choice of orbitals often changes a share by 10 to 60% of itself, and typically moves a centre by 0.1 eV, or by 0.3 for an early metal's d and 0.7 for a metal's p."}, "notes": ["Our DFT code projects the states on free atoms' orbitals, made orthogonal by Löwdin's method, and our own script averages over energy, so counts and shares are approximate.", "A shell's centre is the mean energy of the middle 80% of its filled states, over all its element's atoms, and its marks are the means around their 10% and 90% points. Its count includes its share of the bonds, so a formally empty shell has one too.", "In our tests against measurement (in arXiv:1505.05245 and arXiv:2007.11150), r²SCAN put the d states of Zn and Cd 1.6 to 3.2 eV too high.", "Energies are from the Fermi level, and states are counted down to −12 eV, or −17 for Zn 3d, Sn 5s and Sn 5p. A shell may have gaps between its marks, so its centre is a mean and needn't be a level. Weight in a distant band can pull a mark far out, and the centre too.", "Densities of states are of both spins, and are converged to about 5%, except beside narrow peaks and in dips. Those at the Fermi level are averaged over about 0.1 eV, so beside a steep edge they take in its tail.", "The rest of the states lies in shells that aren't named, such as most elements' outer s, or in no orbital, as between the atoms. Most metals' empty p shells aren't projected on, so their neighbours' counts and shares take in part of that weight.", "The empty d shell of Sr is projected on for the shares, and not for the counts.", "The d shell of Sr is wide enough to take in part of the neighbours' states, so its weight at the Fermi level can be too high.", "These states are calculated without spin–orbit coupling, which would split Sn 5p."], "structure": {"cell": {"a": 4.622, "c": 11.507}, "sites": [["Sr", "2g", 0, 0.5, 0.2436], ["Ag", "1a", 0, 0, 0], ["Zn", "1b", 0.5, 0.5, 0], ["Zn", "2g", 0, 0.5, 0.6388], ["Sn", "1c", 0.5, 0.5, 0.5], ["Sn", "1d", 0, 0, 0.5], ["Sn", "2g", 0, 0.5, 0.8658]], "relaxed_in": "r²SCAN", "starting_structure": "a calculated one from the Alexandria database"}, "values": {"filled_shells": {"Ag 4d": {"electrons_per_atom": 9.8, "centre_eV": -5.06, "lower_mark_eV": -5.6, "upper_mark_eV": -4.1}, "Zn 3d": {"electrons_per_atom": 10.0, "centre_eV": -7.65, "lower_mark_eV": -8.0, "upper_mark_eV": -7.3}, "Sn 5s": {"electrons_per_atom": 1.7, "centre_eV": -7.37, "lower_mark_eV": -9.6, "upper_mark_eV": -2.7}, "Sn 5p": {"electrons_per_atom": 3.6, "centre_eV": -2.6, "lower_mark_eV": -6.3, "upper_mark_eV": -0.6}}, "states_at_the_fermi_level_per_eV_per_atom": 0.3, "mean_states_per_eV_per_atom_in_ranges_from_the_fermi_level": {"−1.5 to 0 eV": 0.42, "−0.3 to 0 eV": 0.34, "0 to 0.3 eV": 0.17, "0 to 1.5 eV": 0.25}, "shares_at_the_fermi_level_percent": {"Sn 5p": 59, "Sr 4d": 20, "Sn 5s": 6, "Ag 4d": 3, "Zn 3d": 1, "the rest": 11}, "states_at_the_fermi_level_per_eV_per_atom_of_its_element": {"Sr 4d": 0.3, "Ag 4d": 0.081, "Zn 3d": 0.011, "Sn 5s": 0.043, "Sn 5p": 0.44}}, "ground_state": {"method": "r²SCAN", "program": "our DFT code", "energy_above_hull_meV_per_atom": 2, "magnetic_order": "none"}, "notes_on_the_results": {"notes": ["Within 1.5 eV of the Fermi level the density of states, per eV and atom and averaged over about 0.1 eV, is highest (0.57) at −1.45 eV. Within 1.5 eV of the Fermi level it is lowest (0.12) at +0.25 eV."]}, "run_times": {"this_property": ["Our DFT code, r²SCAN single point with density of states, 2 runs (10 atoms, 192 k-points, 1,176-point k-mesh for the density of states): 37 to 41 s each on 16 vCPUs (AMD EPYC).", "Of these, the runs added for the analysis of the shells (methods run: r²SCAN) used 9.9 vCPU-minutes.", "Of these, the runs added for the analysis of the Fermi level (methods run: r²SCAN) used 11 vCPU-minutes.", "A calculation may also rest on runs that weren't added for it."]}}